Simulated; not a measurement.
{"formula": "Hg2SO4", "space_group": "P2/c", "property": "relaxed structure and ground state", "method": {"name": "r²SCAN", "program": "dft", "spin_orbit_shift_from": {"band gap": "r²SCAN+SOC", "formation energy": "r²SCAN+SOC"}, "in_general": "The crystal is relaxed with density functional theory in a plane-wave PAW code, using r²SCAN, a meta-GGA functional, with spin. DFT starts from a learned potential's guess (PET-MAD or PET-OMat) where that lies near the starting structure, and from the starting structure too where the guess goes far. A few collinear magnetic orders are tried wherever a moment survives, and the relaxation keeps the starting symmetry unless such an order lowers it. All this is at 0 K, for perfectly ordered crystals, without zero-point energy, spin–orbit coupling, a Hubbard U or long-range dispersion forces."}, "structure": {"cell": {"a": 6.31, "b": 4.46, "c": 8.417, "beta": 92.28}, "sites": [["Hg", "4g", 0.309, 0.0647, 0.0263], ["S", "2e", 0, 0.4354, 0.25], ["O", "4g", 0.0042, 0.233, 0.1056], ["O", "4g", 0.1958, 0.3898, 0.7608]], "relaxed_in": "r²SCAN", "starting_structure": "a measured one from the Crystallography Open Database", "before_relaxation": {"space_group": "P2/c", "cell": {"a": 6.277, "b": 4.429, "c": 8.36, "beta": 91.7}, "sites": [["Hg", "4g", 0.3068, 0.0529, 0.0203], ["S", "2e", 0, 0.4326, 0.25], ["O", "4g", 0.0038, 0.228, 0.1058], ["O", "4g", 0.1943, 0.3901, 0.7586]]}}, "values": {"volume_Å3_per_atom": 16.91, "density_g_per_cm3": 6.98, "formation_energy_eV_per_atom": -1.051, "cohesive_energy_eV_per_atom": 3.23, "band_gap_eV": 2.45, "least_direct_gap_eV": 3.21, "formation_energy_with_spin_orbit_eV_per_atom": -1.044, "band_gap_with_spin_orbit_eV": 2.48, "magnetic_order": "none"}, "measured": ["Measured at 295 K: a = 6.277 Å, b = 4.429 Å, c = 8.360 Å and β = 91.70° (Weil, Acta Crystallographica E, 2014; COD 2239823). The relaxed volume is 1.9% larger. In the measured cell, the relaxed fractional coordinates put every atom within 0.08 Å of its measured place."], "notes_on_the_results": {"notes": ["Relaxed Hg₂SO₄: space group P2/c, 14 atoms in the primitive cell, 16.91 Å³ per atom, 6.98 g/cm³", "Neighbours: Hg has 3 O (1 at 2.19, 1 at 2.59 and 1 at 2.74 Å) and 1 Hg at 2.54 Å [HgO₃, with angles of 69, 76 and 82°; 1 more O at 2.94 Å]. S has 4 O (2 at 1.46 and 2 at 1.51 Å). O1 has 1 S at 1.51 Å and 2 Hg at 2.19 and 2.59 Å. O2 has 1 S at 1.46 Å and 1 Hg at 2.74 Å (S–O–Hg 122°).", "The strongest bonds, judged by their lengths, form chains, and the shortest contact between those is Hg–O at 2.59 Å.", "Formation energy: −1.051 eV per atom, from solid Hg (space group R-3m), orthorhombic S₈ (space group Fddd) and O₂ molecules.", "Magnetism: no moments survive from a start with parallel spins.", "Band gap (r²SCAN): 2.45 eV, indirect, from the zone-boundary point k = (0.5, 0.5, 0) to the zone-boundary point k = (0.5, 0, 0). The least direct gap is 3.21 eV, at a point near k = (0.5, 0.1, 0). Here k is in the reciprocal axes of the conventional cell.", "Band gap in r²SCAN, with spin–orbit coupling: 2.48 eV, against 2.45 eV without it. With it the least direct gap is 3.20 eV.", "In r²SCAN the coupling raises the formation energy by 0.007 eV per atom, to −1.044."]}, "run_times": {"this_calculation": ["r²SCAN single point, 2 runs (14 atoms): 7 s (32 k-points) and 10 s (48 k-points, spin-polarised) on 4 vCPUs (AMD EPYC).", "r²SCAN relaxation, 2 runs (14 atoms): 7 s (168 k-points, 2 steps) and 9 s (48 k-points, 8 steps) on 16 vCPUs (AMD EPYC).", "r²SCAN single point with band energies (14 atoms, 48 k-points, bands at 94 k-points): 11 s on 16 vCPUs (AMD EPYC).", "r²SCAN single point with band energies (14 atoms, 48 k-points, bands at 28 k-points): 9 s on 4 vCPUs (AMD EPYC).", "r²SCAN+SOC single point with band energies (14 atoms, 32 k-points, bands at 15 k-points): 7 s on 16 vCPUs (AMD EPYC).", "Together these used 11 vCPU-minutes."]}}